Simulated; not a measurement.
{"series": "Fluorite oxides with 2 Gd on cation sites and 1 anion vacancy, in a cell of 32 formula units, as a (001) film at +2% strain", "what_changes": "the host", "about": "These values are gathered from the members' own records, and the series may have further members that aren't given here. A pair of members is compared in the methods that have both. The methods disagree on it if two put it in opposite orders, each by more than any stated margin, and it's otherwise too close to tell if one is within that margin. Signs are counted likewise. A percentage is null where the mean size is within the margin. Agreement between methods doesn't show that they're right.", "quantities": [{"quantity": "the monoclinic (P2₁/c) phase's energy over that of the polar phase in the film's named orientation, in meV per formula unit", "methods_and_checks": ["DFT, from structures that the learned potential PET-MAD proposed. Each semilocal functional has its own relaxations, and any other method is a single point on those of r²SCAN+rVV10. A film is a bulk cell, strained from its own composition's stress-free polar phase. This phase takes its lowest orientation on that plane in r²SCAN+rVV10, while the polar one that it's set against isn't turned. The other methods mostly keep that orientation, which needn't be their lowest. The nearest checks against measurements follow, for r²SCAN+rVV10. The tetragonal phase's energy over the monoclinic's at 0 K, against the heats of that change in hot HfO2 and ZrO2: 28% too high on 2 values (mark 30%); the change is 98% off. This missed our marks. Whether the dopants with which one lab found a high remanent polarisation (Y, La, Sr, Ba, Nd, Sm and Er) favour polar over monoclinic HfO2, at 6.25%, more than those with a low one (Al, Ga, In, Mg, Co and Ni): 42 of 42 pairs go the right way. This met our marks. The order within either group wasn't tested. Which way HfO2's phases move with more Y, Sr, Ba, Mg or Ce, against experiment: 5 of 6 go the right way. This met our marks. The wrong one is Mg's."], "members": [{"member": "Hf0.5Zr0.5O2", "r²SCAN+rVV10": -56.6, "r²SCAN": -74.2, "PBEsol": -74.1, "LDA": -62.3, "HSE06": -84.6}, {"member": "HfO2", "r²SCAN+rVV10": -62.1, "r²SCAN": -80.3, "PBEsol": -78.8, "LDA": -67.6, "HSE06": -82.1}, {"member": "ZrO2", "r²SCAN+rVV10": -54.1, "r²SCAN": -70.4, "PBEsol": -72.0, "LDA": -59.4, "HSE06": -88.1}], "agreement": {"margin": 2.0, "all methods": {"on_each_member's_sign": {"agree": 3, "disagree": 0}, "on_each_pair's_order": {"agree": 0, "disagree": 3}}, "r²SCAN against r²SCAN+rVV10": {"on_each_member's_sign": {"agree": 3, "disagree": 0}, "on_each_pair's_order": {"agree": 3, "disagree": 0}, "mean_difference": -17.4, "mean_absolute_difference_as_percent_of_the_mean_size": 30.2, "mean_absolute_difference_in_changes_between_members_as_percent_of_their_mean_size": 23.7}, "PBEsol against r²SCAN+rVV10": {"on_each_member's_sign": {"agree": 3, "disagree": 0}, "on_each_pair's_order": {"agree": 3, "disagree": 0}, "mean_difference": -17.4, "mean_absolute_difference_as_percent_of_the_mean_size": 30.2, "mean_absolute_difference_in_changes_between_members_as_percent_of_their_mean_size": 15.0}, "LDA against r²SCAN+rVV10": {"on_each_member's_sign": {"agree": 3, "disagree": 0}, "on_each_pair's_order": {"agree": 3, "disagree": 0}, "mean_difference": -5.5, "mean_absolute_difference_as_percent_of_the_mean_size": 9.5, "mean_absolute_difference_in_changes_between_members_as_percent_of_their_mean_size": 5.0}, "HSE06 against r²SCAN+rVV10": {"on_each_member's_sign": {"agree": 3, "disagree": 0}, "on_each_pair's_order": {"agree": 0, "disagree": 3}, "mean_difference": -27.3, "mean_absolute_difference_as_percent_of_the_mean_size": 47.5, "mean_absolute_difference_in_changes_between_members_as_percent_of_their_mean_size": 175.0}}}, {"quantity": "the tetragonal (P4₂/nmc) phase's energy over that of the polar phase in the film's named orientation, in meV per formula unit", "methods_and_checks": ["DFT, from structures that the learned potential PET-MAD proposed. Each semilocal functional has its own relaxations, and any other method is a single point on those of r²SCAN+rVV10. A film is a bulk cell, strained from its own composition's stress-free polar phase. This phase takes its lowest orientation on that plane in r²SCAN+rVV10, while the polar one that it's set against isn't turned. The other methods mostly keep that orientation, which needn't be their lowest. The nearest checks against measurements follow, for r²SCAN+rVV10. The tetragonal phase's energy over the monoclinic's at 0 K, against the heats of that change in hot HfO2 and ZrO2: 28% too high on 2 values (mark 30%); the change is 98% off. This missed our marks. Whether the dopants with which one lab found a high remanent polarisation (Y, La, Sr, Ba, Nd, Sm and Er) favour polar over monoclinic HfO2, at 6.25%, more than those with a low one (Al, Ga, In, Mg, Co and Ni): 42 of 42 pairs go the right way. This met our marks. The order within either group wasn't tested. Which way HfO2's phases move with more Y, Sr, Ba, Mg or Ce, against experiment: 5 of 6 go the right way. This met our marks. The wrong one is Mg's."], "members": [{"member": "Hf0.5Zr0.5O2", "note": "Its own record lists a doubt. The cell that is listed as tetragonal is so only on average. It has distorted with the cell's own period, and only 0% of the Hf and Zr that could have eight bonds keep them. An undistorted tetragonal phase would lie higher. In r²SCAN, the tetragonal phase distorted past our own limits for counting it as that phase. In PBEsol, the tetragonal phase distorted past our own limits for counting it as that phase. In LDA, the tetragonal phase distorted past our own limits for counting it as that phase.", "r²SCAN+rVV10": -21.1, "HSE06": -48.9}, {"member": "HfO2", "note": "Its own record lists a doubt. The cell that is listed as tetragonal is so only on average. It has distorted with the cell's own period, and only 11% of the Hf and Zr that could have eight bonds keep them. An undistorted tetragonal phase would lie higher.", "r²SCAN+rVV10": 18.1, "r²SCAN": 6.2, "PBEsol": 10.5, "LDA": 21.4, "HSE06": 4.6}, {"member": "ZrO2", "note": "Its own record lists a doubt. The cell that is listed as tetragonal is so only on average. It has distorted with the cell's own period, and only 15% of the Hf and Zr that could have eight bonds keep them. An undistorted tetragonal phase would lie higher.", "r²SCAN": -1.9, "PBEsol": 1.2, "LDA": 9.1, "HSE06": -9.0}]}, {"quantity": "the best-oriented polar phase's energy over that of the polar phase in the film's named orientation, in meV per formula unit", "methods_and_checks": ["DFT, from structures that the learned potential PET-MAD proposed. Each semilocal functional has its own relaxations, and any other method is a single point on those of r²SCAN+rVV10. A film is a bulk cell, strained from its own composition's stress-free polar phase. This phase takes its lowest orientation on that plane in r²SCAN+rVV10, while the polar one that it's set against isn't turned. The other methods mostly keep that orientation, which needn't be their lowest. The nearest checks against measurements follow, for r²SCAN+rVV10. The tetragonal phase's energy over the monoclinic's at 0 K, against the heats of that change in hot HfO2 and ZrO2: 28% too high on 2 values (mark 30%); the change is 98% off. This missed our marks. Whether the dopants with which one lab found a high remanent polarisation (Y, La, Sr, Ba, Nd, Sm and Er) favour polar over monoclinic HfO2, at 6.25%, more than those with a low one (Al, Ga, In, Mg, Co and Ni): 42 of 42 pairs go the right way. This met our marks. The order within either group wasn't tested. Which way HfO2's phases move with more Y, Sr, Ba, Mg or Ce, against experiment: 5 of 6 go the right way. This met our marks. The wrong one is Mg's."], "members": [{"member": "Hf0.5Zr0.5O2", "r²SCAN+rVV10": -14.4, "r²SCAN": -14.4, "PBEsol": -13.4, "LDA": -13.3, "HSE06": -13.2}, {"member": "HfO2", "r²SCAN+rVV10": -15.5, "r²SCAN": -15.5, "PBEsol": -14.3, "LDA": -14.3, "HSE06": -11.9}, {"member": "ZrO2", "r²SCAN+rVV10": -14.1, "r²SCAN": -14.0, "PBEsol": -13.2, "HSE06": -14.7}]}, {"quantity": "the polar phase's gap, in eV", "methods_and_checks": ["DFT, from structures that the learned potential PET-MAD proposed. Each semilocal functional has its own relaxations, and any other method is a single point on those of r²SCAN+rVV10. A film is a bulk cell, strained from its own composition's stress-free polar phase. The gap counts a defect's level. The nearest checks against measurements follow. The HSE06 gap, against a film of Hf0.5Zr0.5O2: 6% too high on 1 value (mark 10%). This met our marks."], "members": [{"member": "Hf0.5Zr0.5O2", "r²SCAN+rVV10": 3.75, "r²SCAN": 3.83, "PBEsol": 3.37, "LDA": 3.32, "HSE06": 4.85}, {"member": "HfO2", "r²SCAN+rVV10": 3.81, "r²SCAN": 3.91, "PBEsol": 3.41, "LDA": 3.36, "HSE06": 4.92}, {"member": "ZrO2", "r²SCAN+rVV10": 3.88, "r²SCAN": 3.94, "PBEsol": 3.45, "LDA": 3.43, "HSE06": 4.97}], "agreement": {"margin": 0.03, "all methods": {"on_each_member's_sign": {"agree": 3, "disagree": 0}, "on_each_pair's_order": {"agree": 2, "disagree": 0, "too_close_to_tell": 1}}, "r²SCAN against r²SCAN+rVV10": {"on_each_member's_sign": {"agree": 3, "disagree": 0}, "on_each_pair's_order": {"agree": 2, "disagree": 0, "too_close_to_tell": 1}, "mean_difference": 0.08, "mean_absolute_difference_as_percent_of_the_mean_size": 2.1, "mean_absolute_difference_in_changes_between_members_as_percent_of_their_mean_size": 30.8}, "PBEsol against r²SCAN+rVV10": {"on_each_member's_sign": {"agree": 3, "disagree": 0}, "on_each_pair's_order": {"agree": 3, "disagree": 0}, "mean_difference": -0.403, "mean_absolute_difference_as_percent_of_the_mean_size": 10.6, "mean_absolute_difference_in_changes_between_members_as_percent_of_their_mean_size": 38.5}, "LDA against r²SCAN+rVV10": {"on_each_member's_sign": {"agree": 3, "disagree": 0}, "on_each_pair's_order": {"agree": 3, "disagree": 0}, "mean_difference": -0.443, "mean_absolute_difference_as_percent_of_the_mean_size": 11.6, "mean_absolute_difference_in_changes_between_members_as_percent_of_their_mean_size": 15.4}, "HSE06 against r²SCAN+rVV10": {"on_each_member's_sign": {"agree": 3, "disagree": 0}, "on_each_pair's_order": {"agree": 3, "disagree": 0}, "mean_difference": 1.1, "mean_absolute_difference_as_percent_of_the_mean_size": 28.8, "mean_absolute_difference_in_changes_between_members_as_percent_of_their_mean_size": 15.4}}}, {"quantity": "the barrier to uniform reversal by the tetragonal structure, in meV per formula unit", "methods_and_checks": ["DFT, from structures that the learned potential PET-MAD proposed. Each semilocal functional has its own relaxations, and any other method is a single point on those of r²SCAN+rVV10. A film is a bulk cell, strained from its own composition's stress-free polar phase. A barrier is its top over the starting state, so it leaves out the larger climb from any lower structure on the way. Barriers have no measured values. The nearest checks against measurements follow, for r²SCAN+rVV10. The steepest slope of a uniform reversal's energy against its polarisation, on the route where it's least, against the coercive fields along c of (111) HfO2 films with Ce, Y or Zr: 7.7 times as large on 5 values (mark 50%). This missed our marks. Films switch by nuclei and moving walls."], "members": [{"member": "Hf0.5Zr0.5O2", "note": "Its own record lists a doubt. In PBEsol the band by the tetragonal structure falls into another phase, and has its top between two forms of that, so its top (39.1 meV per formula unit) isn't counted as this route's barrier.", "r²SCAN+rVV10": 46.5, "r²SCAN": 37.8, "LDA": 46.5, "HSE06": 40.6}, {"member": "HfO2", "note": "Its own record lists a doubt. In r²SCAN the band by the tetragonal structure falls into another phase, and has its top between two forms of that, so its top (46.5 meV per formula unit) isn't counted as this route's barrier.", "r²SCAN+rVV10": 57.1, "PBEsol": 49.6, "LDA": 60.1, "HSE06": 48.6}, {"member": "ZrO2", "note": "Its own record lists a doubt. In r²SCAN the band by the tetragonal structure settled on another way than in r²SCAN+rVV10, so its top (21.6 meV per formula unit) isn't counted as this route's barrier. In PBEsol the band by the tetragonal structure settled on another way than in r²SCAN+rVV10, so its top (26.9 meV per formula unit) isn't counted as this route's barrier.", "r²SCAN+rVV10": 25.5, "LDA": 29.0, "HSE06": 24.1}], "agreement": {"margin": 2.0, "all methods": {"on_each_member's_sign": {"agree": 3, "disagree": 0}, "on_each_pair's_order": {"agree": 3, "disagree": 0}}, "LDA against r²SCAN+rVV10": {"on_each_member's_sign": {"agree": 3, "disagree": 0}, "on_each_pair's_order": {"agree": 3, "disagree": 0}, "mean_difference": 2.17, "mean_absolute_difference_as_percent_of_the_mean_size": 5.0, "mean_absolute_difference_in_changes_between_members_as_percent_of_their_mean_size": 11.1}, "HSE06 against r²SCAN+rVV10": {"on_each_member's_sign": {"agree": 3, "disagree": 0}, "on_each_pair's_order": {"agree": 3, "disagree": 0}, "mean_difference": -5.27, "mean_absolute_difference_as_percent_of_the_mean_size": 12.2, "mean_absolute_difference_in_changes_between_members_as_percent_of_their_mean_size": 22.5}}}, {"quantity": "the barrier to uniform reversal across the cation planes, in meV per formula unit", "methods_and_checks": ["DFT, from structures that the learned potential PET-MAD proposed. Each semilocal functional has its own relaxations, and any other method is a single point on those of r²SCAN+rVV10. A film is a bulk cell, strained from its own composition's stress-free polar phase. A barrier is its top over the starting state, so it leaves out the larger climb from any lower structure on the way. Barriers have no measured values. The nearest checks against measurements follow, for r²SCAN+rVV10. The steepest slope of a uniform reversal's energy against its polarisation, on the route where it's least, against the coercive fields along c of (111) HfO2 films with Ce, Y or Zr: 7.7 times as large on 5 values (mark 50%). This missed our marks. Films switch by nuclei and moving walls."], "members": [{"member": "Hf0.5Zr0.5O2", "r²SCAN+rVV10": 149.4, "r²SCAN": 166.9, "PBEsol": 151.0, "LDA": 140.3, "HSE06": 185.7}, {"member": "HfO2", "r²SCAN+rVV10": 164.9, "r²SCAN": 182.9, "PBEsol": 165.2, "LDA": 155.0, "HSE06": 198.7}, {"member": "ZrO2", "r²SCAN+rVV10": 150.5, "r²SCAN": 168.5, "PBEsol": 152.2, "LDA": 140.8, "HSE06": 191.7}], "agreement": {"margin": 2.0, "all methods": {"on_each_member's_sign": {"agree": 3, "disagree": 0}, "on_each_pair's_order": {"agree": 2, "disagree": 0, "too_close_to_tell": 1}}, "r²SCAN against r²SCAN+rVV10": {"on_each_member's_sign": {"agree": 3, "disagree": 0}, "on_each_pair's_order": {"agree": 2, "disagree": 0, "too_close_to_tell": 1}, "mean_difference": 17.8, "mean_absolute_difference_as_percent_of_the_mean_size": 11.5, "mean_absolute_difference_in_changes_between_members_as_percent_of_their_mean_size": 3.2}, "PBEsol against r²SCAN+rVV10": {"on_each_member's_sign": {"agree": 3, "disagree": 0}, "on_each_pair's_order": {"agree": 2, "disagree": 0, "too_close_to_tell": 1}, "mean_difference": 1.2, "mean_absolute_difference_as_percent_of_the_mean_size": 0.8, "mean_absolute_difference_in_changes_between_members_as_percent_of_their_mean_size": 9.0}, "LDA against r²SCAN+rVV10": {"on_each_member's_sign": {"agree": 3, "disagree": 0}, "on_each_pair's_order": {"agree": 2, "disagree": 0, "too_close_to_tell": 1}, "mean_difference": -9.57, "mean_absolute_difference_as_percent_of_the_mean_size": 6.2, "mean_absolute_difference_in_changes_between_members_as_percent_of_their_mean_size": 5.2}, "HSE06 against r²SCAN+rVV10": {"on_each_member's_sign": {"agree": 3, "disagree": 0}, "on_each_pair's_order": {"agree": 2, "disagree": 0, "too_close_to_tell": 1}, "mean_difference": 37.1, "mean_absolute_difference_as_percent_of_the_mean_size": 23.9, "mean_absolute_difference_in_changes_between_members_as_percent_of_their_mean_size": 47.7}}}, {"quantity": "the barrier on the lowest free path found, in meV per formula unit", "methods_and_checks": ["DFT, from structures that the learned potential PET-MAD proposed. Each semilocal functional has its own relaxations, and any other method is a single point on those of r²SCAN+rVV10. A film is a bulk cell, strained from its own composition's stress-free polar phase. A barrier is its top over the starting state, so it leaves out the larger climb from any lower structure on the way. On a free path the rows of atoms needn't reverse in step, so its barrier depends on the cell's size. The main method is r²SCAN+rVV10. The other methods have only the saddle that is highest in the main one. Barriers have no measured values. The nearest checks against measurements follow, for r²SCAN+rVV10. The steepest slope of a uniform reversal's energy against its polarisation, on the route where it's least, against the coercive fields along c of (111) HfO2 films with Ce, Y or Zr: 7.7 times as large on 5 values (mark 50%). This missed our marks. Films switch by nuclei and moving walls."], "members": [{"member": "Hf0.5Zr0.5O2", "note": "Its rows are in step at its top. Its own record lists a doubt. In PET-MAD the free path passes through a structure 59 meV per formula unit below both polar states. The barrier that is given counts from the start, and the climb out of that structure is larger. The structure found as the free path's top lies no higher than an end of its path in HSE06 (6.1 meV per formula unit), so it's no top there, and isn't given as a barrier. ", "r²SCAN": 8.5, "PBEsol": 10.8, "LDA": 16.1}, {"member": "HfO2", "note": "Its rows are in step at its top. Its own record lists a doubt. In r²SCAN no saddle was found near the free path's top, so it has no value there. In PET-MAD the free path passes through a structure 78 meV per formula unit below both polar states. The barrier that is given counts from the start, and the climb out of that structure is larger. The structure found as the free path's top lies no higher than an end of its path in HSE06 (8.6 meV per formula unit), so it's no top there, and isn't given as a barrier.", "r²SCAN+rVV10": 12.1, "PBEsol": 10.8, "LDA": 15.3}, {"member": "ZrO2", "note": "Its own record lists a doubt. In PET-MAD the free path passes through a structure 56 meV per formula unit below both polar states. The barrier that is given counts from the start, and the climb out of that structure is larger. On the free path HSE06 has only a point at the r²SCAN+rVV10 top, and is much lower there. Its own top may lie elsewhere on that path and be higher.", "r²SCAN": 7.2, "PBEsol": 10.1, "LDA": 13.3, "HSE06": 4.7}]}, {"quantity": "the polarisation that reverses by the tetragonal structure, in μC/cm²", "methods_and_checks": ["DFT, from structures that the learned potential PET-MAD proposed. Each semilocal functional has its own relaxations, and any other method is a single point on those of r²SCAN+rVV10. A film is a bulk cell, strained from its own composition's stress-free polar phase. The nearest checks against measurements follow, for r²SCAN+rVV10. The polarisation by the tetragonal route, against spontaneous ones inferred from Y-doped HfO2 films: 12% off on 3 values (mark 20%). This met our marks. That polarisation, against √3 times the remanent one of (111) HfO2 films with Ce, Y or Zr: 2.1 times as large on 5 values (mark 20%); the changes are 46% off; 2 of 2 go the right way. This missed our marks. A remanent value counts only the part of a film that is polar and switches."], "members": [{"member": "Hf0.5Zr0.5O2", "r²SCAN+rVV10": 41.6, "r²SCAN": 38.6, "PBEsol": 42.4, "LDA": 45.7}, {"member": "HfO2", "r²SCAN+rVV10": 42.2, "r²SCAN": 39.2, "PBEsol": 42.6, "LDA": 46.1}, {"member": "ZrO2", "r²SCAN+rVV10": 41.1, "r²SCAN": 38.4, "PBEsol": 42.4, "LDA": 45.5}], "agreement": {"margin": 0.3, "all methods": {"on_each_member's_sign": {"agree": 3, "disagree": 0}, "on_each_pair's_order": {"agree": 0, "disagree": 0, "too_close_to_tell": 3}}, "r²SCAN against r²SCAN+rVV10": {"on_each_member's_sign": {"agree": 3, "disagree": 0}, "on_each_pair's_order": {"agree": 2, "disagree": 0, "too_close_to_tell": 1}, "mean_difference": -2.9, "mean_absolute_difference_as_percent_of_the_mean_size": 7.0, "mean_absolute_difference_in_changes_between_members_as_percent_of_their_mean_size": 27.3}, "PBEsol against r²SCAN+rVV10": {"on_each_member's_sign": {"agree": 3, "disagree": 0}, "on_each_pair's_order": {"agree": 0, "disagree": 0, "too_close_to_tell": 3}, "mean_difference": 0.833, "mean_absolute_difference_as_percent_of_the_mean_size": 2.0, "mean_absolute_difference_in_changes_between_members_as_percent_of_their_mean_size": 81.8}, "LDA against r²SCAN+rVV10": {"on_each_member's_sign": {"agree": 3, "disagree": 0}, "on_each_pair's_order": {"agree": 2, "disagree": 0, "too_close_to_tell": 1}, "mean_difference": 4.13, "mean_absolute_difference_as_percent_of_the_mean_size": 9.9, "mean_absolute_difference_in_changes_between_members_as_percent_of_their_mean_size": 45.5}}}, {"quantity": "the polarisation that reverses across the cation planes, in μC/cm²", "methods_and_checks": ["DFT, from structures that the learned potential PET-MAD proposed. Each semilocal functional has its own relaxations, and any other method is a single point on those of r²SCAN+rVV10. A film is a bulk cell, strained from its own composition's stress-free polar phase. The nearest checks against measurements follow, for r²SCAN+rVV10. The polarisation by the tetragonal route, against spontaneous ones inferred from Y-doped HfO2 films: 12% off on 3 values (mark 20%). This met our marks. That polarisation, against √3 times the remanent one of (111) HfO2 films with Ce, Y or Zr: 2.1 times as large on 5 values (mark 20%); the changes are 46% off; 2 of 2 go the right way. This missed our marks. A remanent value counts only the part of a film that is polar and switches."], "members": [{"member": "Hf0.5Zr0.5O2", "r²SCAN+rVV10": 68.8, "r²SCAN": 71.2, "PBEsol": 68.6, "LDA": 67.0}, {"member": "HfO2", "r²SCAN+rVV10": 69.5, "r²SCAN": 72.0, "PBEsol": 69.3, "LDA": 67.6}, {"member": "ZrO2", "r²SCAN+rVV10": 69.8, "r²SCAN": 71.7, "PBEsol": 69.2, "LDA": 67.9}], "agreement": {"margin": 0.3, "all methods": {"on_each_member's_sign": {"agree": 3, "disagree": 0}, "on_each_pair's_order": {"agree": 2, "disagree": 0, "too_close_to_tell": 1}}, "r²SCAN against r²SCAN+rVV10": {"on_each_member's_sign": {"agree": 3, "disagree": 0}, "on_each_pair's_order": {"agree": 2, "disagree": 0, "too_close_to_tell": 1}, "mean_difference": 2.27, "mean_absolute_difference_as_percent_of_the_mean_size": 3.3, "mean_absolute_difference_in_changes_between_members_as_percent_of_their_mean_size": 60.0}, "PBEsol against r²SCAN+rVV10": {"on_each_member's_sign": {"agree": 3, "disagree": 0}, "on_each_pair's_order": {"agree": 2, "disagree": 0, "too_close_to_tell": 1}, "mean_difference": -0.333, "mean_absolute_difference_as_percent_of_the_mean_size": 0.5, "mean_absolute_difference_in_changes_between_members_as_percent_of_their_mean_size": 40.0}, "LDA against r²SCAN+rVV10": {"on_each_member's_sign": {"agree": 3, "disagree": 0}, "on_each_pair's_order": {"agree": 2, "disagree": 0, "too_close_to_tell": 1}, "mean_difference": -1.87, "mean_absolute_difference_as_percent_of_the_mean_size": 2.7, "mean_absolute_difference_in_changes_between_members_as_percent_of_their_mean_size": 10.0}}}]}